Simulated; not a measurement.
{"formula": "LaY2Ag", "space_group": "P4mm", "property": "altermagnetism and spin splitting", "method": {"name": "r²SCAN", "program": "dft", "known_error": "Its classing of a given order agreed with a second analysis for all 137 antiferromagnets in our tests, so it is as sure as the calculated order and structure."}, "notes": ["These values belong to the calculated collinear order, which may well not be the real one, and another order would have others.", "The remaining notes are on the crystal's structure and ground state.", "r²SCAN can give a metal moments that are too large, or that the real one lacks, and can choose the wrong order."], "caution": "The crystal's structure or ground state is in some doubt; see the notes after the results.", "structure": {"cell": {"a": 3.726, "c": 8.681}, "sites": [["La", "1a", 0, 0, 0], ["Y", "1a", 0, 0, 0.4303], ["Y", "1b", 0.5, 0.5, 0.7059], ["Ag", "1b", 0.5, 0.5, 0.2419]], "relaxed_in": "r²SCAN", "starting_structure": "a calculated one from the Alexandria database"}, "values": {"is_altermagnet": false, "largest_spin_moment_within_a_sphere_μB": 0.37}, "ground_state": {"method": "r²SCAN", "program": "dft", "energy_above_hull_meV_per_atom": 42, "magnetic_order": "antiferromagnetic"}, "notes_on_the_results": {"notes": ["In the calculated order, spins are parallel out to 3.74 Å, and opposed in all of the La–Y1 pairs at 4.95 Å and in none of the La–La pairs at 5.27 Å. An element's sites are numbered as they come in the structure. The real crystal's pattern can be another.", "It isn't an altermagnet, since a translation takes one spin's atoms to the other's, which makes the two spins' bands the same at every k-point. None of the orders that were searched is one.", "The remaining notes are on the crystal's structure and ground state.", "Against the structure on which the magnetic orders were first compared, the lowest one's relaxation strains the crystal by up to 3.4% and shifts atoms by up to 0.07 Å."]}}